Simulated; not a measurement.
{"material": "amorphous HfSiO₄ on Si₃Ge", "family": "amorphous insulators on silicon, germanium and other cubic channels", "design": {"channel": "Si3Ge", "host": "Si", "guest": "Hf", "share": 0.5, "nitrogen": 0}, "what": "one periodic stack of amorphous HfSiO₄ and Si₃Ge(001), with two interfaces", "formula": "Hf20Ge24O96Si84", "method": "A stack is periodic, with two abrupt interfaces on Si₃Ge(001), and has no native oxide, interlayer, hydrogen or fixed charge. The insulator has just enough extra anions to take the electrons of the faces' cut bonds. The channel is an unstrained, ordered cell of eight atoms, and not a random alloy. The insulator was melted and quenched between the faces by the learned potential PET-MAD, with every mass set to 25 u, under restraints that keep the channel whole, its back bonds free of anions, the anions apart and the film unpolarised. Then r²SCAN relaxed it for up to about eight steps at one k-point, with the channel's inner planes held, and lined up the two sides by the potentials at their atoms. The insulator's edges are medians over 6 cells of the glass alone, which PET-MAD quenched and r²SCAN relaxed. They are from PBE0 with 1/ε∞ of exact exchange, in one snapshot of PET-MAD's zero-point and 300 K vibrations. The channel's edges are HSE06's at r²SCAN's lattice, with the valence edge raised as spin–orbit coupling raises r²SCAN's. The code is our DFT code, but for the channel's lattice and spin–orbit shift and the glass's ε∞, which are VASP's.", "check_against_measurements": {"summary": "This method failed its check, against internal photoemission from one group on 12 channels and photoemission from seven groups on silicon. Between channels, a change in the insulator's conduction edge over the channel's valence edge was 0.68 eV off (root mean square), where 0.5 was allowed and predicting no change gives 0.70. A change of insulator was 0.69 eV off for electrons, against 0.64, and 0.87 for holes, against 0.92. Without silica, both were about twice as far off as predicting no change. Against internal photoemission, the conduction edges of insulators other than silica lay 0.5 eV too low on silicon, on average, and 0.5 eV too high on germanium. Barriers for holes were 0.7 eV too high on average, and Al₂O₃'s and HfO₂'s on silicon 0.9 to 2.3 eV too high. Nine of the alloy channels weren't compared, SiGe among them. The channel's gap, which the barrier for electrons subtracts, is unchecked, as are the density, the permittivity and the bonds.", "properties": {}}, "caveats": ["The potential feels no long-range field, and it sets where the ions near the interface end up, and so the interface's dipole. Melting eight pairs again in r²SCAN moved their mean barriers by up to 0.7 eV, and the standard errors leave that out.", "A stack has a gap if r²SCAN gives it over 0.3 eV at its one k-point. The others are averaged in, and the mean is unsound if they are the majority.", "By our own rule, a cell is partly crystallised if its cations' strongest Bragg peak is over half a perfect crystal's. Glassy ones have 0.15 to 0.4 of it, and some lie between.", "The hybrid's gaps of these glasses can miss those of real films by about 2 eV either way. Silica's is 9.9 eV against a measured 8.9 (Afanas'ev and Stesmans, 2000)."], "against_photoemission": "This very pair wasn't compared. In the check's Si₀.₆Hf₀.₄O₂ on Si, the insulator's conduction edge over the channel's valence edge is 0.28 eV above one group's measured value, and the barrier for holes is 1.22 eV above one group's measured value. This design may miss by another amount.", "this_stack": {"electron_barrier_ev": 2.231, "hole_barrier_ev": 4.414, "r2scan_gap_at_one_k_point_ev": 1.076}, "mean_of_all_stacks": {"electron_barrier_ev": 2.419, "hole_barrier_ev": 4.226, "percent_with_a_gap": 80.0}, "partly_crystallised": false, "strongest_bragg_peak_of_the_cations": 0.301, "mean_atom_of_the_channel_faces": {"bonds_to_insulator_anions": 2.0, "bonds_to_insulator_cations": 0.0, "bonds_along_the_face": 0.0, "share_with_under_four_bonds": 0.0}, "largest_force_left_ev_angstrom": 0.083, "quench_ps": 13.8, "structure_from_learned_potential": {"lattice_angstrom": [[10.99, 0.0, 0.0], [0.0, 10.99, 0.0], [0.0, 0.0, 32.083]], "sites_fractional": [["Si", 0.9689, 0.9705, 0.4281], ["Si", 0.2763, 0.2619, 0.4297], ["Si", 0.0254, 0.5267, 0.4292], ["Si", 0.2501, 0.7113, 0.4359], ["Si", 0.5277, 0.0316, 0.4353], ["Si", 0.7425, 0.226, 0.428], ["Si", 0.4818, 0.4614, 0.4278], ["Si", 0.7729, 0.7615, 0.4321], ["Ge", 0.1245, 0.3693, 0.3891], ["Si", 0.385, 0.1252, 0.3876], ["Ge", 0.1327, 0.8647, 0.393], ["Si", 0.3813, 0.6154, 0.3875], ["Ge", 0.6278, 0.3631, 0.3854], ["Si", 0.8749, 0.1158, 0.3841], ["Ge", 0.6206, 0.871, 0.3923], ["Si", 0.8819, 0.6297, 0.3866], ["Si", 0.9992, 0.2471, 0.3438], ["Ge", 0.2509, 0.9983, 0.346], ["Si", 0.005, 0.7524, 0.3436], ["Ge", 0.2491, 0.4979, 0.3433], ["Si", 0.4997, 0.2465, 0.3415], ["Ge", 0.7434, 0.9945, 0.3429], ["Si", 0.4995, 0.7483, 0.3452], ["Ge", 0.7524, 0.5017, 0.3442], ["Si", 0.1236, 0.1264, 0.2997], ["Si", 0.3764, 0.3736, 0.2997], ["Si", 0.1236, 0.6264, 0.2997], ["Si", 0.3764, 0.8736, 0.2997], ["Si", 0.6236, 0.1264, 0.2997], ["Si", 0.8764, 0.3736, 0.2997], ["Si", 0.6236, 0.6264, 0.2997], ["Si", 0.8764, 0.8736, 0.2997], ["Si", 0.9986, 0.0014, 0.2579], ["Si", 0.2514, 0.2486, 0.2579], ["Si", 0.9986, 0.5014, 0.2579], ["Si", 0.2514, 0.7486, 0.2579], ["Si", 0.4986, 0.0014, 0.2579], ["Si", 0.7514, 0.2486, 0.2579], ["Si", 0.4986, 0.5014, 0.2579], ["Si", 0.7514, 0.7486, 0.2579], ["Ge", 0.1236, 0.3736, 0.215], ["Si", 0.3764, 0.1264, 0.215], ["Ge", 0.1236, 0.8736, 0.215], ["Si", 0.3764, 0.6264, 0.215], ["Ge", 0.6236, 0.3736, 0.215], ["Si", 0.8764, 0.1264, 0.215], ["Ge", 0.6236, 0.8736, 0.215], ["Si", 0.8764, 0.6264, 0.215], ["Si", 0.9986, 0.2486, 0.1713], ["Ge", 0.2514, 0.0014, 0.1713], ["Si", 0.9986, 0.7486, 0.1713], ["Ge", 0.2514, 0.5014, 0.1713], ["Si", 0.4986, 0.2486, 0.1713], ["Ge", 0.7514, 0.0014, 0.1713], ["Si", 0.4986, 0.7486, 0.1713], ["Ge", 0.7514, 0.5014, 0.1713], ["Si", 0.1236, 0.1264, 0.1285], ["Si", 0.3764, 0.3736, 0.1285], ["Si", 0.1236, 0.6264, 0.1285], ["Si", 0.3764, 0.8736, 0.1285], ["Si", 0.6236, 0.1264, 0.1285], ["Si", 0.8764, 0.3736, 0.1285], ["Si", 0.6236, 0.6264, 0.1285], ["Si", 0.8764, 0.8736, 0.1285], ["Si", 0.9981, 0.9987, 0.0871], ["Si", 0.2537, 0.25, 0.0892], ["Si", 0.998, 0.5025, 0.0873], ["Si", 0.2531, 0.751, 0.084], ["Si", 0.5002, 0.9981, 0.0876], ["Si", 0.7446, 0.256, 0.0864], ["Si", 0.4955, 0.5057, 0.0841], ["Si", 0.75, 0.7547, 0.0876], ["Ge", 0.1301, 0.3749, 0.0478], ["Si", 0.3766, 0.1264, 0.0485], ["Ge", 0.1219, 0.8771, 0.042], ["Si", 0.3833, 0.6369, 0.0377], ["Ge", 0.6147, 0.3754, 0.0403], ["Si", 0.8754, 0.1304, 0.0484], ["Ge", 0.6283, 0.8799, 0.0433], ["Si", 0.8773, 0.635, 0.0467], ["Si", 0.0185, 0.2332, 0.0096], ["Ge", 0.231, 0.033, 0.0026], ["Si", 0.0153, 0.7323, 0.0017], ["Ge", 0.2304, 0.5144, 0.9999], ["Si", 0.4946, 0.2308, 0.0004], ["Ge", 0.7321, 0.0389, 0.001], ["Si", 0.5388, 0.7409, 0.9965], ["Ge", 0.742, 0.5248, 0.0028], ["O", 0.8358, 0.4376, 0.6649], ["Hf", 0.78, 0.4993, 0.5871], ["O", 0.6413, 0.1265, 0.4437], ["Hf", 0.0575, 0.299, 0.85], ["O", 0.3135, 0.5364, 0.6727], ["O", 0.2344, 0.7618, 0.6356], ["O", 0.1354, 0.619, 0.4417], ["Hf", 0.5137, 0.2535, 0.6287], ["Si", 0.6987, 0.1896, 0.7545], ["Hf", 0.1414, 0.0039, 0.8521], ["O", 0.4262, 0.0284, 0.7391], ["O", 0.6141, 0.1531, 0.9836], ["O", 0.13, 0.6154, 0.7788], ["Si", 0.728, 0.3763, 0.697], ["O", 0.7038, 0.6595, 0.5958], ["Si", 0.5121, 0.3635, 0.8534], ["Hf", 0.2555, 0.4631, 0.802], ["Si", 0.9795, 0.4884, 0.6768], ["O", 0.1137, 0.1402, 0.9883], ["O", 0.601, 0.3655, 0.673], ["O", 0.5734, 0.6579, 0.6777], ["Si", 0.1347, 0.5051, 0.9087], ["O", 0.3569, 0.6273, 0.8058], ["O", 0.1634, 0.982, 0.6075], ["Hf", 0.5608, 0.9185, 0.7673], ["Hf", 0.7731, 0.4675, 0.8059], ["O", 0.9406, 0.312, 0.9773], ["O", 0.2959, 0.1035, 0.8033], ["O", 0.395, 0.8685, 0.7994], ["O", 0.0083, 0.4155, 0.9097], ["Si", 0.3889, 0.0021, 0.8226], ["O", 0.4839, 0.0067, 0.4828], ["O", 0.8196, 0.7349, 0.6853], ["O", 0.1497, 0.0365, 0.53], ["Hf", 0.5119, 0.6603, 0.8417], ["O", 0.2259, 0.4682, 0.9462], ["O", 0.3004, 0.0172, 0.9541], ["O", 0.8543, 0.3136, 0.5728], ["O", 0.6935, 0.602, 0.8406], ["O", 0.6737, 0.0496, 0.7418], ["O", 0.3521, 0.3139, 0.6356], ["O", 0.3145, 0.8782, 0.5525], ["Si", 0.3764, 0.0646, 0.6937], ["Hf", 0.3902, 0.223, 0.767], ["O", 0.0162, 0.5929, 0.6441], ["O", 0.6239, 0.8668, 0.7096], ["Si", 0.674, 0.7615, 0.6784], ["Hf", 0.0861, 0.6444, 0.5881], ["O", 0.9694, 0.488, 0.4736], ["Si", 0.0204, 0.7681, 0.9084], ["O", 0.3113, 0.1937, 0.7072], ["O", 0.3162, 0.3914, 0.7466], ["O", 0.6745, 0.8315, 0.8844], ["O", 0.5227, 0.8227, 0.9556], ["O", 0.5287, 0.0164, 0.9097], ["Hf", 0.9037, 0.3657, 0.5106], ["O", 0.4524, 0.7795, 0.8816], ["O", 0.0353, 0.2476, 0.514], ["O", 0.1906, 0.178, 0.8837], ["O", 0.0155, 0.0546, 0.4662], ["O", 0.1419, 0.3233, 0.7987], ["Si", 0.9299, 0.8353, 0.6958], ["Si", 0.1762, 0.9248, 0.5608], ["Hf", 0.2575, 0.7623, 0.7758], ["O", 0.8355, 0.9359, 0.8106], ["O", 0.2233, 0.1858, 0.4696], ["O", 0.7196, 0.6892, 0.4732], ["O", 0.4686, 0.7323, 0.6046], ["O", 0.5602, 0.5059, 0.4679], ["O", 0.5399, 0.6536, 0.5291], ["O", 0.9718, 0.7814, 0.9566], ["O", 0.2784, 0.9691, 0.6762], ["O", 0.9715, 0.5384, 0.7243], ["O", 0.9133, 0.7416, 0.8766], ["O", 0.0477, 0.8642, 0.6673], ["Hf", 0.3562, 0.1353, 0.9125], ["O", 0.6156, 0.7761, 0.7997], ["O", 0.707, 0.1393, 0.5435], ["Si", 0.1069, 0.1324, 0.4953], ["O", 0.9931, 0.778, 0.7381], ["O", 0.763, 0.0959, 0.8637], ["O", 0.6295, 0.6304, 0.9859], ["O", 0.4795, 0.1384, 0.5807], ["O", 0.8705, 0.8688, 0.4465], ["Hf", 0.2599, 0.3715, 0.6842], ["O", 0.1818, 0.454, 0.8635], ["Si", 0.1798, 0.8948, 0.6474], ["O", 0.9899, 0.1168, 0.8366], ["Si", 0.8466, 0.0775, 0.8236], ["O", 0.8228, 0.506, 0.9548], ["O", 0.8022, 0.2865, 0.4693], ["O", 0.3761, 0.3661, 0.4451], ["Si", 0.7366, 0.2266, 0.5824], ["O", 0.3361, 0.7599, 0.7209], ["O", 0.6644, 0.8546, 0.6366], ["Hf", 0.5569, 0.0389, 0.5392], ["O", 0.6087, 0.8787, 0.5596], ["O", 0.1568, 0.8848, 0.8064], ["O", 0.7741, 0.0288, 0.9488], ["O", 0.7858, 0.2943, 0.9166], ["O", 0.802, 0.182, 0.7899], ["O", 0.0828, 0.8073, 0.5613], ["Si", 0.6386, 0.5899, 0.4992], ["O", 0.6435, 0.3445, 0.5912], ["Hf", 0.3674, 0.71, 0.5407], ["Si", 0.5471, 0.8665, 0.9073], ["O", 0.6415, 0.3655, 0.8301], ["O", 0.8557, 0.963, 0.6931], ["O", 0.528, 0.0428, 0.815], ["O", 0.4044, 0.2495, 0.9615], ["O", 0.1105, 0.6488, 0.9071], ["O", 0.7578, 0.2275, 0.7083], ["O", 0.3277, 0.9899, 0.8684], ["O", 0.8807, 0.6363, 0.7933], ["O", 0.3135, 0.7252, 0.4811], ["O", 0.509, 0.2469, 0.8862], ["Hf", 0.3878, 0.6894, 0.6657], ["O", 0.5023, 0.0933, 0.6669], ["O", 0.7395, 0.4342, 0.7436], ["O", 0.5663, 0.2482, 0.7606], ["O", 0.0875, 0.8941, 0.8957], ["O", 0.947, 0.5377, 0.566], ["O", 0.2439, 0.6002, 0.5648], ["Si", 0.9901, 0.6415, 0.7595], ["O", 0.081, 0.3812, 0.6768], ["O", 0.4801, 0.4999, 0.8698], ["O", 0.7331, 0.5006, 0.526], ["O", 0.9117, 0.3869, 0.8317], ["O", 0.3962, 0.3407, 0.8198], ["Hf", 0.6778, 0.1444, 0.9122], ["Si", 0.6089, 0.7749, 0.595], ["Hf", 0.6988, 0.0334, 0.6772], ["O", 0.1115, 0.6236, 0.9959], ["Si", 0.883, 0.382, 0.9377], ["Hf", 0.7822, 0.7731, 0.8372], ["O", 0.7209, 0.1467, 0.626]]}, "structure_after_r2scan": {"lattice_angstrom": [[10.99, 0.0, 0.0], [0.0, 10.99, 0.0], [0.0, 0.0, 32.083]], "sites_fractional": [["Si", 0.9705, 0.9729, 0.4253], ["Si", 0.2773, 0.2643, 0.4278], ["Si", 0.0246, 0.5283, 0.427], ["Si", 0.247, 0.7141, 0.4325], ["Si", 0.5272, 0.0322, 0.4317], ["Si", 0.7412, 0.226, 0.4245], ["Si", 0.4811, 0.4638, 0.4246], ["Si", 0.7738, 0.765, 0.4298], ["Ge", 0.1225, 0.3687, 0.3889], ["Si", 0.3842, 0.1267, 0.3863], ["Ge", 0.1328, 0.8665, 0.3916], ["Si", 0.3805, 0.6175, 0.386], ["Ge", 0.6273, 0.3647, 0.3835], ["Si", 0.8759, 0.1167, 0.3824], ["Ge", 0.6196, 0.8705, 0.391], ["Si", 0.8812, 0.6306, 0.3855], ["Si", 0.9996, 0.2477, 0.3427], ["Ge", 0.2513, 0.9997, 0.3448], ["Si", 0.0049, 0.7527, 0.3428], ["Ge", 0.2483, 0.4974, 0.3427], ["Si", 0.4996, 0.2467, 0.3404], ["Ge", 0.7432, 0.9946, 0.342], ["Si", 0.4993, 0.7482, 0.3439], ["Ge", 0.7529, 0.5029, 0.343], ["Si", 0.1236, 0.1264, 0.2997], ["Si", 0.3764, 0.3736, 0.2997], ["Si", 0.1236, 0.6264, 0.2997], ["Si", 0.3764, 0.8736, 0.2997], ["Si", 0.6236, 0.1264, 0.2997], ["Si", 0.8764, 0.3736, 0.2997], ["Si", 0.6236, 0.6264, 0.2997], ["Si", 0.8764, 0.8736, 0.2997], ["Si", 0.9986, 0.0014, 0.2579], ["Si", 0.2514, 0.2486, 0.2579], ["Si", 0.9986, 0.5014, 0.2579], ["Si", 0.2514, 0.7486, 0.2579], ["Si", 0.4986, 0.0014, 0.2579], ["Si", 0.7514, 0.2486, 0.2579], ["Si", 0.4986, 0.5014, 0.2579], ["Si", 0.7514, 0.7486, 0.2579], ["Ge", 0.1236, 0.3736, 0.215], ["Si", 0.3764, 0.1264, 0.215], ["Ge", 0.1236, 0.8736, 0.215], ["Si", 0.3764, 0.6264, 0.215], ["Ge", 0.6236, 0.3736, 0.215], ["Si", 0.8764, 0.1264, 0.215], ["Ge", 0.6236, 0.8736, 0.215], ["Si", 0.8764, 0.6264, 0.215], ["Si", 0.9986, 0.2486, 0.1713], ["Ge", 0.2514, 0.0014, 0.1713], ["Si", 0.9986, 0.7486, 0.1713], ["Ge", 0.2514, 0.5014, 0.1713], ["Si", 0.4986, 0.2486, 0.1713], ["Ge", 0.7514, 0.0014, 0.1713], ["Si", 0.4986, 0.7486, 0.1713], ["Ge", 0.7514, 0.5014, 0.1713], ["Si", 0.1236, 0.1264, 0.1285], ["Si", 0.3764, 0.3736, 0.1285], ["Si", 0.1236, 0.6264, 0.1285], ["Si", 0.3764, 0.8736, 0.1285], ["Si", 0.6236, 0.1264, 0.1285], ["Si", 0.8764, 0.3736, 0.1285], ["Si", 0.6236, 0.6264, 0.1285], ["Si", 0.8764, 0.8736, 0.1285], ["Si", 0.9965, 0.9991, 0.0869], ["Si", 0.2508, 0.2524, 0.0882], ["Si", 0.9969, 0.5031, 0.087], ["Si", 0.251, 0.7513, 0.0835], ["Si", 0.4986, 0.9987, 0.087], ["Si", 0.743, 0.2557, 0.0857], ["Si", 0.4946, 0.5052, 0.0836], ["Si", 0.7483, 0.7558, 0.0872], ["Ge", 0.1238, 0.3747, 0.0456], ["Si", 0.3727, 0.1252, 0.0475], ["Ge", 0.1176, 0.8759, 0.0411], ["Si", 0.3788, 0.6343, 0.0367], ["Ge", 0.6112, 0.3741, 0.0386], ["Si", 0.8708, 0.1273, 0.0472], ["Ge", 0.624, 0.8784, 0.0417], ["Si", 0.8733, 0.6335, 0.0461], ["Si", 0.0131, 0.2298, 0.0083], ["Ge", 0.227, 0.0314, 0.0019], ["Si", 0.0086, 0.7316, 0.0011], ["Ge", 0.2229, 0.5165, 0.9978], ["Si", 0.4907, 0.2275, 0.9993], ["Ge", 0.7293, 0.0343, 0.9986], ["Si", 0.5326, 0.7371, 0.996], ["Ge", 0.7362, 0.5264, 0.0022], ["O", 0.8343, 0.4418, 0.6619], ["Hf", 0.7727, 0.5029, 0.5834], ["O", 0.6406, 0.1265, 0.4403], ["Hf", 0.0449, 0.298, 0.8483], ["O", 0.3125, 0.5332, 0.6692], ["O", 0.2257, 0.7608, 0.6323], ["O", 0.1352, 0.6192, 0.4398], ["Hf", 0.5082, 0.2558, 0.6247], ["Si", 0.6924, 0.1989, 0.75], ["Hf", 0.1254, 0.0016, 0.8514], ["O", 0.427, 0.0233, 0.735], ["O", 0.6086, 0.1484, 0.9815], ["O", 0.1202, 0.6181, 0.7772], ["Si", 0.7258, 0.3796, 0.693], ["O", 0.6948, 0.6622, 0.5934], ["Si", 0.5015, 0.3632, 0.8518], ["Hf", 0.2449, 0.4622, 0.8006], ["Si", 0.9767, 0.4933, 0.6744], ["O", 0.1104, 0.1388, 0.9869], ["O", 0.6008, 0.3701, 0.6677], ["O", 0.5643, 0.6642, 0.6766], ["Si", 0.1192, 0.504, 0.9068], ["O", 0.3491, 0.6279, 0.8051], ["O", 0.1557, 0.9833, 0.6061], ["Hf", 0.5631, 0.9274, 0.7672], ["Hf", 0.7618, 0.4655, 0.8038], ["O", 0.9323, 0.2987, 0.9739], ["O", 0.2756, 0.104, 0.7958], ["O", 0.3896, 0.8752, 0.7961], ["O", 0.9958, 0.4104, 0.9075], ["Si", 0.3705, 0.0095, 0.8173], ["O", 0.4828, 0.0065, 0.4794], ["O", 0.8133, 0.7385, 0.6817], ["O", 0.1441, 0.045, 0.5293], ["Hf", 0.5012, 0.6651, 0.8432], ["O", 0.2141, 0.4705, 0.9433], ["O", 0.2877, 0.0154, 0.9512], ["O", 0.8472, 0.3167, 0.5689], ["O", 0.6835, 0.6002, 0.8379], ["O", 0.668, 0.0588, 0.7377], ["O", 0.3464, 0.3128, 0.6331], ["O", 0.3091, 0.8844, 0.5503], ["Si", 0.3767, 0.0638, 0.6904], ["Hf", 0.3863, 0.2222, 0.7648], ["O", 0.0166, 0.5971, 0.6421], ["O", 0.6231, 0.8706, 0.7096], ["Si", 0.6668, 0.7661, 0.6774], ["Hf", 0.0821, 0.6495, 0.5852], ["O", 0.9651, 0.4929, 0.4713], ["Si", 0.0032, 0.7698, 0.9079], ["O", 0.3106, 0.1919, 0.7042], ["O", 0.3047, 0.3891, 0.7448], ["O", 0.6387, 0.8129, 0.8791], ["O", 0.5078, 0.818, 0.9547], ["O", 0.5128, 0.0118, 0.9072], ["Hf", 0.8986, 0.3687, 0.5071], ["O", 0.4189, 0.7786, 0.8816], ["O", 0.0318, 0.2534, 0.5092], ["O", 0.1735, 0.1772, 0.8807], ["O", 0.0201, 0.0565, 0.4631], ["O", 0.1257, 0.3286, 0.7967], ["Si", 0.9236, 0.838, 0.6936], ["Si", 0.1707, 0.9305, 0.5589], ["Hf", 0.2524, 0.762, 0.7756], ["O", 0.7965, 0.94, 0.8048], ["O", 0.2258, 0.1887, 0.4682], ["O", 0.7171, 0.6974, 0.4713], ["O", 0.4599, 0.7338, 0.6025], ["O", 0.5619, 0.5114, 0.4636], ["O", 0.5324, 0.6572, 0.5253], ["O", 0.9581, 0.7809, 0.9564], ["O", 0.2829, 0.9659, 0.6715], ["O", 0.9645, 0.544, 0.7217], ["O", 0.8927, 0.761, 0.8756], ["O", 0.0463, 0.8667, 0.6673], ["Hf", 0.344, 0.1345, 0.9112], ["O", 0.6001, 0.7733, 0.7966], ["O", 0.7016, 0.1394, 0.5393], ["Si", 0.1065, 0.1373, 0.4928], ["O", 0.9795, 0.7819, 0.737], ["O", 0.744, 0.0962, 0.861], ["O", 0.6267, 0.6316, 0.9823], ["O", 0.4739, 0.1432, 0.5764], ["O", 0.8706, 0.8732, 0.4438], ["Hf", 0.255, 0.3701, 0.6822], ["O", 0.1689, 0.4537, 0.8616], ["Si", 0.1759, 0.8948, 0.6454], ["O", 0.9718, 0.1091, 0.8335], ["Si", 0.8267, 0.0786, 0.8207], ["O", 0.8167, 0.5005, 0.9543], ["O", 0.7994, 0.2898, 0.4655], ["O", 0.3755, 0.37, 0.4428], ["Si", 0.7297, 0.2289, 0.578], ["O", 0.3186, 0.7549, 0.7189], ["O", 0.6536, 0.8577, 0.6353], ["Hf", 0.5509, 0.0397, 0.5361], ["O", 0.6009, 0.8804, 0.5579], ["O", 0.1481, 0.8825, 0.8062], ["O", 0.7634, 0.0233, 0.9451], ["O", 0.7729, 0.2915, 0.9147], ["O", 0.7904, 0.1872, 0.7872], ["O", 0.0775, 0.8126, 0.5584], ["Si", 0.6346, 0.5966, 0.496], ["O", 0.6347, 0.3455, 0.5857], ["Hf", 0.3613, 0.7157, 0.5375], ["Si", 0.5201, 0.8611, 0.9062], ["O", 0.628, 0.3652, 0.8264], ["O", 0.8506, 0.9659, 0.6891], ["O", 0.5055, 0.0653, 0.8094], ["O", 0.4014, 0.2446, 0.9596], ["O", 0.0837, 0.6451, 0.9029], ["O", 0.7557, 0.2305, 0.7036], ["O", 0.3143, 0.9984, 0.8636], ["O", 0.8706, 0.6378, 0.7913], ["O", 0.3092, 0.734, 0.4779], ["O", 0.4989, 0.247, 0.8841], ["Hf", 0.3786, 0.6902, 0.6641], ["O", 0.5009, 0.0958, 0.6631], ["O", 0.7354, 0.4307, 0.7407], ["O", 0.5589, 0.2572, 0.7533], ["O", 0.0786, 0.8914, 0.8954], ["O", 0.94, 0.5435, 0.5644], ["O", 0.2373, 0.6046, 0.5605], ["Si", 0.9815, 0.6447, 0.7578], ["O", 0.077, 0.3849, 0.6746], ["O", 0.4718, 0.5, 0.8682], ["O", 0.728, 0.5069, 0.5229], ["O", 0.8976, 0.3854, 0.8302], ["O", 0.386, 0.3401, 0.8179], ["Hf", 0.6644, 0.1422, 0.9114], ["Si", 0.6001, 0.7774, 0.5936], ["Hf", 0.6951, 0.0397, 0.6741], ["O", 0.1068, 0.6274, 0.9911], ["Si", 0.8725, 0.3756, 0.9367], ["Hf", 0.7658, 0.7691, 0.8339], ["O", 0.7146, 0.1499, 0.6217]]}, "definitions": "The barrier for holes is the channel's valence edge less the insulator's, and that for electrons is the insulator's conduction edge less the channel's. By our own rule, the glass's valence edge passes over one filled level for every 20 anions, which in oxides usually puts it 0.2 to 0.7 eV under the highest, and with nitrogen can put it further. Its conduction edge passes over up to as many empty levels that are spread over fewer than ten atoms.", "run_times": ["r²SCAN and HSE06 on the channel's crystal in our DFT code (8 atoms): 120 s on 16 vCPUs (Intel Xeon).", "melt, quench and vibrations of the glass with PET-MAD, 6 runs (108 atoms): 848 to 2,033 s each on 4 vCPUs (AMD EPYC, Intel Xeon).", "r²SCAN relaxation of the glass in our DFT code, 6 runs (108 atoms): 125 to 521 s each on 16 vCPUs (AMD EPYC, Intel Xeon).", "levels of the glass in our DFT code, once with HSE06 and twice with dielectric-dependent PBE0, 6 runs (108 atoms): 339 to 556 s each on 16 vCPUs (AMD EPYC).", "melt and quench of the insulator on the channel with PET-MAD, 10 runs (224 atoms): 1,033 to 1,814 s each on 16 vCPUs (AMD EPYC).", "r²SCAN relaxation of the stack in our DFT code, 10 runs (224 atoms): 149 to 433 s each on 16 vCPUs (AMD EPYC, Intel Xeon)."]}